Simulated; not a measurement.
{"formula": "Ti2CS", "space_group": "P6_3/mmc", "property": "the elastic constants, and the bulk, shear and Young's moduli", "method": {"name": "small strains, starting from the crystal as relaxed in r²SCAN", "program": "our DFT code", "run_in": "r²SCAN", "as_run": ["Our DFT code strained the relaxed crystal, in r²SCAN."], "in_general": "The cell is strained slightly along each independent direction, its atoms are relaxed, and the elastic constants are read from the stresses, in the ground state's own method and magnetic order. The moduli are Hill's means for a dense polycrystal at 0 K. They say how a perfect crystal gives at first, and nothing of when it yields or breaks. Our DFT code, VASP or ABINIT gives the forces and stresses, and our own scripts fit the constants to them. Outside our DFT code they also relax the atoms, and they correct VASP's stress for its cutoff."}, "notes": ["Our DFT code strained the relaxed crystal, in r²SCAN."], "structure": {"cell": {"a": 3.203, "c": 11.222}, "sites": [["Ti", "4f", "1/3", "2/3", 0.599], ["C", "2a", 0, 0, 0], ["S", "2c", "1/3", "2/3", 0.25]], "relaxed_in": "r²SCAN", "starting_structure": "a measured one from the Crystallography Open Database"}, "values": {"bulk_modulus_in_GPa": 189, "shear_modulus_in_GPa": 141, "Young's_modulus_in_GPa": 338}, "notes_on_the_results": {"notes": ["Elastic constants in GPa (atoms relaxed under strains of about 2%, x along a and y in the plane of a and b): C₁₁ = 352, C₁₂ = 102, C₁₃ = 104, C₃₃ = 378, C₄₄ = 164.", "A polycrystal, by Hill's mean: bulk modulus 189 GPa, shear modulus 141 GPa, Young's modulus 338 GPa, Poisson's ratio 0.20."]}, "run_times": {"this_calculation": ["Our DFT code, r²SCAN relaxation in a fixed cell for the elastic constants, 4 runs (8 atoms, 2,646 k-points): from 11 s (3 steps) to 1.7 min (4 steps) on 16 vCPUs, summing to 4.0 min."]}}